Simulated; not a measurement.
{"formula": "Li2AgPaSe4", "space_group": "P2/m", "property": "relaxed structure and formation energy", "method": {"name": "r²SCAN", "program": "dft", "known_error": "On compounds of Pa to Cm in our tests, with or without rVV10, it missed over 50 measured formation enthalpies by 0.07 to 0.08 eV per atom and 147 volumes by 2.2% on average. Its competing phases and elements may have used any of our builds. Put on one zero, their energies agreed within 0.13 meV per atom in nine of ten, but about one magnetic run in fifty ended in another state."}, "notes": ["A learned potential took the relaxation's first steps, and DFT finished it. No distortion of lower symmetry was looked for, except any that an order of spins or orbitals brings, so the crystal may be unstable against one.", "The values with spin–orbit coupling rest on a further run, with no atom moved. All the others leave it out. With Pa to Cm we haven't tested the coupling's effect on the formation energy against measurement, and it can differ much between functionals and between programs.", "The hull is built from a list of measured and predicted phases of these elements, in the same method. Most of those were relaxed by a learned potential and then loosely by DFT, which in a few left the potential's cell as it was.", "In our tests the cohesive energies of 22 transition metals missed by 0.4 eV per atom on average, and a compound carries its elements' errors in proportion.", "In our tests the cohesive energies of Th to Cm missed by up to 1 eV per atom.", "A label such as Li1 counts that element's sites, in the structure's order.", "The formation energy is relative to bcc Li, fcc Ag, tetragonal Pa and trigonal Se.", "Our list of phases has no other structure of this formula, so none was compared.", "Few compounds of Pa have been made, so a missing competing phase is likelier than usual.", "Protactinium has no stable isotope, so this crystal is radioactive.", "Its two gaps alone don't show whether spin–orbit coupling has inverted the bands.", "r²SCAN puts Cu's and Ag's filled d levels too high, so such a compound's gap is typically 0.6 to 1.1 eV too narrow, and can close.", "With spin–orbit coupling a gap in r²SCAN is usually too narrow, unless the bands are inverted, so it needn't be nearer the real one than the gap without."], "caution": "Some of these results are doubtful; see the notes after them.", "structure": {"cell": {"a": 6.654, "b": 4.139, "c": 6.836, "beta": 107.91}, "sites": [["Li", "1a", 0, 0, 0], ["Li", "1e", 0.5, 0.5, 0], ["Ag", "1f", 0, 0.5, 0.5], ["Pa", "1g", 0.5, 0, 0.5], ["Se", "2m", 0.2586, 0, 0.7534], ["Se", "2n", 0.2606, 0.5, 0.2493]], "relaxed_in": "r²SCAN", "before_relaxation": {"source": "a calculated one from the Alexandria database", "space_group": "P2/m", "cell": {"a": 6.634, "b": 4.154, "c": 6.873, "beta": 108.19}, "sites": [["Li", "1a", 0, 0, 0], ["Li", "1e", 0.5, 0.5, 0], ["Ag", "1f", 0, 0.5, 0.5], ["Pa", "1g", 0.5, 0, 0.5], ["Se", "2m", 0.26, 0, 0.7559], ["Se", "2n", 0.2596, 0.5, 0.2483]]}}, "values": {"formation_energy_eV_per_atom": -1.23, "energy_above_hull_meV_per_atom": 35, "cohesive_energy_eV_per_atom": 4.04, "band_gap_eV": 0.35, "gap_is_direct": true, "least_direct_gap_eV": 0.35, "density_g_per_cm3": 6.2, "volume_Å3_per_atom": 22.39, "magnetic_order": "none", "formation_energy_with_spin_orbit_eV_per_atom": -1.237, "band_gap_with_spin_orbit_eV": 0.18, "least_direct_gap_with_spin_orbit_eV": 0.18, "dimensions_of_bonding": 3, "is_polar": false, "nearest_neighbours_Å": {"Li–Se": 2.67, "Pa–Se": 2.7, "Ag–Se": 2.79}, "neighbours": {"Li1": "6 Se (2 at 2.75 and 4 at 2.89 Å) [LiSe₆ octahedron]", "Li2": "6 Se (2 at 2.67 and 4 at 2.84 Å) [LiSe₆ octahedron, angles 86 to 94°]", "Ag": "6 Se (2 at 2.79 and 4 at 2.90 Å) [AgSe₆ octahedron]", "Pa": "6 Se (2 at 2.70 and 4 at 2.84 Å) [PaSe₆ octahedron, angles 87 to 93°]", "Se1": "1 Pa at 2.70 Å, 3 Li (1 at 2.75 and 2 at 2.84 Å) and 2 Ag at 2.90 Å", "Se2": "3 Li (1 at 2.67 and 2 at 2.89 Å), 1 Ag at 2.79 Å and 2 Pa at 2.84 Å"}, "shortest_distances_of_other_pairs_Å": {"Li–Li": 3.92, "Ag–Pa": 3.92, "Li–Ag": 3.97, "Li–Pa": 3.97}, "lowest_mixture_of_other_formulas": [{"formula": "Li3PaSe4", "space_group": "P2/c", "share_of_atoms": 0.667, "formation_energy_eV_per_atom": -1.523, "structure_is_from": "Alexandria"}, {"formula": "Ag7PaSe6", "space_group": "R3", "share_of_atoms": 0.194, "formation_energy_eV_per_atom": -0.49, "structure_is_from": "Alexandria"}, {"formula": "AgPaSe3", "space_group": "Cmcm", "share_of_atoms": 0.139, "formation_energy_eV_per_atom": -1.112, "structure_is_from": "our own calculations"}], "energy_above_that_mixture_meV_per_atom": 35}, "notes_on_the_results": {"notes": ["With a gap as narrow as this crystal's, r²SCAN can put the wrong valley lowest, as it does in Ge.", "Through its 6 Se, Li1 shares edges with 6 Li, 4 Ag and 2 Pa, and corners with 6 Pa. Through its 6 Se, Li2 shares edges with 6 Li, 2 Ag and 4 Pa, and corners with 6 Ag. Through its 6 Se, Ag shares edges with 6 Li, 2 Ag and 4 Pa, and corners with 6 Li. Through its 6 Se, Pa shares edges with 6 Li, 4 Ag and 2 Pa, and corners with 6 Li.", "No moments survive from a start with parallel spins.", "The band gap is direct, at the zone-boundary point k = (0.5, 0.5, −0.5). Here k is in the reciprocal axes of the conventional cell."]}, "run_times": {"relaxation_and_ground_state": ["The learned potential PET-MAD, first guess at the structure, which DFT may not use (8 atoms): 18 s on 4 vCPUs (Intel Xeon).", "r²SCAN single point, 4 runs (8 atoms): from 10 s (60 k-points) to 31 s (256 k-points) on 4 vCPUs (Intel Xeon), summing to 77 s.", "r²SCAN relaxation (8 atoms, 120 k-points, 7 steps): 7 s on 16 vCPUs (Intel Xeon).", "r²SCAN single point with band energies (8 atoms, 120 k-points, bands at 217 k-points): 9 s on 16 vCPUs (Intel Xeon).", "r²SCAN single point with band energies (8 atoms, 120 k-points, bands at 48 k-points): 21 s on 4 vCPUs (Intel Xeon).", "r²SCAN+SOC single point with band energies, 2 runs (8 atoms, 60 k-points): 6 s (bands at 12 k-points) and 7 s (with a search for the band edges over many further k-points) on 16 vCPUs (Intel Xeon).", "Together these used 15 vCPU-minutes."]}}